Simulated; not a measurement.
{"formula": "CaMgPb", "space_group": "Pnma", "property": "surface energy and work function", "of": {"face": "(0 0 1)", "termination": "Ca, with Pb at 0.58 Å beneath it as cut"}, "method": {"name": "r²SCAN on a slab", "program": "dft", "known_error": "In our r²SCAN tests, work functions were 0.2 eV too low on average and up to 0.7 (37 faces of 16 crystals), and five elements' mean surface energies within 21% of measurement; compounds' are untested."}, "notes": ["The surface stress is rough: in our test on one face of a metal, it went from 0.8 to 1.9 N/m with the mesh and the thickness.", "The cut breaks 16.0 Ca–Mg (3.49 to 3.52 Å), 10.7 Ca–Pb (3.42 Å) and 5.3 Mg–Pb (3.01 Å) bonds per nm², for the two new faces together.", "The slab is bare and stoichiometric. A learned potential (PET-OMat) chose its cut and starting positions, from which r²SCAN relaxed it. A reconstruction may have been missed, and no other thickness was tried.", "The values leave out spin–orbit coupling."], "caution": "The crystal's structure or ground state is in some doubt; see the notes after the results.", "values": {"surface_energy_J_per_m2": 0.76, "work_function_eV": 2.69, "tensile_surface_stress_averaged_over_directions_N_per_m": 0.0, "outer_atoms_move_out_from_slab_middle_A": {"Ca": -0.15}}, "structure": {"cell": {"a": 7.933, "b": 4.728, "c": 8.878}, "sites": [["Ca", "4c", 0.021, 0.25, 0.1828], ["Mg", "4c", 0.1406, 0.25, 0.561], ["Pb", "4c", 0.2629, 0.25, 0.8825]], "relaxed_in": "r²SCAN", "starting_structure": "a calculated one from the Materials Project", "slab": {"atoms": 24, "thickness_A": 17.8, "surface_cell": {"a": 4.73, "b": 7.93, "gamma": 90.0}}}, "ground_state": {"method": "r²SCAN", "program": "dft", "energy_above_hull_meV_per_atom": 0, "magnetic_order": "none"}, "notes_on_the_results": {"notes": ["The remaining notes are on the crystal's structure and ground state.", "The ground state's bands, in r²SCAN, touch or overlap only slightly, and that functional can close a real gap.", "Spin–orbit coupling takes the ground state's density of states at the Fermi level from 0.04 to 0.13 per eV per atom."]}, "run_times": {"this_property": ["The learned potential PET-OMat, first guess at the structure, which DFT may not use (12 atoms): 7 s on 4 vCPUs (AMD EPYC).", "The learned potential PET-OMat, screening and relaxations of candidate slabs, 3 runs (at most 112 atoms): from 30 s (1 face) to 3.4 min (13 faces) on 16 vCPUs, summing to 4.5 min.", "r²SCAN relaxation in a fixed cell, 3 runs (24 atoms, cell with vacuum): from 30 s (40 k-points, 5 steps) to 68 s (32 k-points, 5 steps) on 16 vCPUs (Intel Xeon), summing to 2.7 min.", "r²SCAN single point, 6 runs: from 26 s (12 atoms, 672 k-points) to 92 s (24 atoms, 84 k-points, cell with vacuum) on 16 vCPUs (Intel Xeon), summing to 4.4 min.", "Together these used 3.1 vCPU-hours.", "These runs were for 3 cuts of its faces together."]}}